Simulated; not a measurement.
{"material": "amorphous Zr₆₀Y₄₀ oxide", "nominal_atomic_percent": {"O": 64.29, "Y": 14.29, "Zr": 21.43}, "how_its_cells_were_made": "The learned potential PET-MAD-S 1.6 cooled 6 melts of about 98 atoms (starting temperature 4100 to 4400 K) at 89 to 860 K/ps, with its pressure corrected to DFT's, to 45% of their starting temperature, and then to 300 K in a few ps. VASP, in r²SCAN+rVV10 without spin, then relaxed each glass's atoms and volume at 0 K. Springs kept the hot anions from pairing. So fast a quench leaves more disorder than a real glass has, and the composition may really crystallise or unmix.", "cell": "Number 5 of 6. One cell's values scatter about the glass's.", "atoms_in_the_cell": {"O": 63, "Y": 14, "Zr": 21}, "structure": {"method": "A learned potential's quench, last relaxed in r²SCAN+rVV10 by our DFT code.", "cubic_cell_side_angstrom": 11.097, "positions_angstrom": {"O": [[4.11, 4.89, 1.86], [5.89, 7.08, 10.8], [8.37, 2.49, 0.64], [1.43, 5.85, 10.91], [3.19, 4.61, 7.53], [8.24, 8.19, 10.55], [8.04, 1.14, 9.27], [3.76, 10.04, 0.75], [2.14, 1.51, 7.04], [3.3, 1.84, 1.11], [4.04, 10.12, 8.4], [5.68, 5.84, 8.29], [7.96, 6.49, 6.98], [5.74, 4.05, 6.49], [6.43, 10.37, 2.13], [7.65, 1.74, 4.95], [1.31, 1.46, 9.59], [0.72, 10.25, 5.07], [9.41, 4.16, 3.39], [6.01, 1.78, 1.43], [0.36, 4.22, 5.97], [5.98, 3.72, 3.76], [3.45, 2.82, 4.96], [4.94, 7.87, 6.57], [6.97, 8.65, 8.36], [8.63, 5.29, 9.69], [0.84, 0.23, 1.57], [8.13, 8.02, 2.16], [3.74, 10.12, 5.76], [4.51, 6.02, 4.69], [9.19, 10.54, 0.17], [3.84, 4.63, 10.04], [0.94, 3.84, 1.93], [0.56, 4.79, 8.59], [10.41, 8.08, 6.47], [4.19, 2.11, 9.23], [5.35, 7.66, 2.45], [1.34, 5.56, 3.89], [3.07, 10.57, 3.18], [10.14, 9.82, 8.73], [10.53, 6.99, 9.13], [8.13, 10.57, 7.18], [9.03, 3.25, 7.79], [2.41, 7.53, 5.64], [11.1, 9.08, 2.64], [8.56, 0.75, 2.62], [6.46, 9.35, 4.94], [5.31, 0.77, 3.97], [6.59, 10.27, 10.7], [7.25, 5.05, 1.89], [10.2, 1.1, 6.74], [6.4, 3.58, 9.87], [2.34, 7.52, 8.65], [10.46, 3.37, 10.42], [9.1, 10.12, 4.76], [10.13, 6.3, 1.21], [9.82, 6.76, 4.33], [7.13, 6.38, 4.39], [2.4, 7.88, 2.73], [1.38, 9.86, 7.7], [0.89, 8.86, 11.06], [0.6, 1.85, 4.04], [6.0, 1.31, 6.91]], "Y": [[1.1, 2.08, 0.59], [0.32, 2.65, 7.8], [2.14, 5.75, 1.86], [7.73, 2.95, 2.75], [9.91, 8.59, 0.88], [4.77, 3.32, 0.43], [10.08, 5.8, 7.17], [4.18, 8.45, 4.23], [10.59, 0.04, 3.35], [0.65, 7.86, 4.37], [8.34, 8.07, 5.34], [2.74, 4.92, 5.47], [5.81, 10.08, 7.03], [2.42, 0.73, 4.97]], "Zr": [[4.48, 0.38, 1.94], [7.23, 10.95, 3.98], [2.92, 0.73, 8.66], [0.59, 8.59, 9.15], [2.38, 5.57, 9.13], [6.5, 8.52, 0.91], [4.97, 3.82, 8.43], [7.65, 0.57, 0.71], [5.6, 5.67, 2.96], [1.99, 9.6, 1.62], [5.42, 2.44, 5.17], [3.08, 8.73, 7.14], [10.48, 10.19, 6.63], [6.0, 6.1, 6.27], [0.19, 3.79, 3.86], [7.17, 6.83, 9.31], [8.19, 10.01, 9.32], [8.39, 3.17, 9.85], [8.15, 1.53, 7.03], [10.58, 5.36, 10.51], [8.77, 6.12, 2.75]]}}, "density": {"method": "The volume that VASP's r²SCAN+rVV10 gave after the learned potential's quench.", "known_error": "It was 4% from the measured density (root mean square) in 45 oxide glasses and dense films.", "g_per_cm3": 5.07}, "thermal_conductivity": {"method": "Calculated by the harmonic theory of Allen and Feldman, in r²SCAN+rVV10 without spin, by our plane-wave PAW DFT code. That relaxed the cell's atoms again at its volume, to 0.003 eV/Å, and found its force constants by perturbation theory, at 500 eV and Γ. They were interpolated to 4×4×4 wavevectors, with the long-ranged forces of the Born charges. A mode's diffusivity sums its couplings to the others by the heat flux, and we gave that sum's delta function a Gaussian's standard deviation of 1.1 meV, which is four spacings of the lower half of the modes. The modes have Bose–Einstein statistics, and the structure is frozen at every temperature. Anharmonicity, the long free paths of sound waves, any electrons' heat and a film's interfaces are left out.", "known_error": "It usually reads low, and it failed its check on films. For about 55 bulk oxide glasses at room temperature, it gave a median 0.8 of the measured value, and 0.65 to 1.1 for eight in ten. About a quarter of those were measured as diffusivities, which we multiplied by our own heat capacities. For 19 oxide and nitride films the median was 0.8 too, but that range was 0.5 to 1.6, and it predicted the changes between one laboratory's films no better than assuming none. In–Zn and In–Ga–Zn oxides read 0.45 to 0.75, and no oxide of Hf or Zr could be checked. Other temperatures are nearly unchecked, and the cold values can be much lower still, as Si₃N₄'s was at 100 K.", "cautions": ["Some of these results are doubtful; see the notes after them."], "at_300_k_w_per_m_k": 0.919, "along_x_y_and_z_at_300_k_w_per_m_k": [0.887, 0.934, 0.937], "by_temperature_w_per_m_k": {"100 K": 0.476, "150 K": 0.656, "200 K": 0.779, "250 K": 0.862, "300 K": 0.919, "400 K": 0.987, "500 K": 1.02, "600 K": 1.05}, "notes_on_the_results": {"cautions": ["In this cell, some interpolated modes away from Γ are imaginary, and are left out."]}}, "dielectric_response": {"method": "Perturbation theory in r²SCAN+rVV10 by our DFT code, on a shifted 2×2×2 mesh, with the ions' part from the harmonic modes at Γ. One soft mode can dominate that part in a cell.", "known_error": "These weren't themselves checked against measurements. In 356 oxide cells both constants were a median 2% above those of a method in VASP, whose static constant erred by about 25% against measured oxides. That one was 1.6 to 1.8 times too high for five of nine films with much La or Zr, and only 0.4 to 0.6 of the four highest measured constants, those of Nb₂O₅, SrTa₂O₆, LaLuO₃ and a bismuth borate.", "electronic_dielectric_constant": 4.14, "static_dielectric_constant": 21.7, "mean_born_charges_e": {"O": -2.5, "Y": 3.88, "Zr": 4.91}}, "notes_on_the_results": {"remarks": ["3 of the 6 melts showed Bragg peaks at first, and ended amorphous only when cooled again, faster."]}, "run_times": ["r²SCAN+rVV10 relaxation, perturbation theory with a field and Allen–Feldman sums in our DFT code (98 atoms): 575 s on 16 vCPUs (AMD EPYC)."]}